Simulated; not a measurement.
{"formula": "NpCl4", "space_group": "I4_1/amd", "property": "relaxed structure and formation energy", "method": {"name": "r²SCAN+U (U = 1 eV on Np)", "program": "dft", "known_error": "On 18 oxides and halides of Np and Pu in our tests, each left out of the fit of its elements' energies, it missed measured formation enthalpies by 0.04 eV per atom on average, but, partly against estimated enthalpies, it put some halides 0.05 to 0.27 too low."}, "notes": ["A learned potential took the relaxation's first steps, and DFT finished it. No distortion of lower symmetry was looked for, except any that an order of spins or orbitals brings, so the crystal may be unstable against one.", "The values with spin–orbit coupling rest on a further run, with no atom moved and the spins started along c. All the others leave it out.", "The hull is built from a list of measured and predicted phases of these elements, in the same method. Most of those were relaxed by a learned potential and then loosely by DFT, which in a few left the potential's cell as it was.", "The energies of the metals with a U, and of O₂, F₂ and Cl₂, each have a shift that is fitted to measured formation enthalpies.", "In our tests on halides, partly against estimated enthalpies, the method favoured trivalent Np too much, by up to 0.25 eV per atom, which bears on the energy above the hull.", "The formation energy is relative to Np's fitted energy and Cl₂'s fitted energy.", "A real form can lie above another if it is made at high pressure or temperature. DFT can also misrank two forms, as r²SCAN puts rutile above anatase, and hcp Co above bcc.", "The moments on neptunium are the spins alone, without the orbital moment, which opposes the spin and is usually as large or larger. The real moments on neptunium, and their order, may be quite different, or they may vanish.", "Neptunium has no stable isotope, so this crystal is radioactive.", "The formation energy isn't corrected for spin–orbit coupling.", "In our tests on NpO₂ and PuO₂, the gap in r²SCAN+U was 0.9 to 1.4 eV too narrow (against the measured gaps in McCleskey et al., J. Appl. Phys. 113, 013515, 2013).", "r²SCAN+U can choose the wrong magnetic order, or give one to a crystal that really has none."], "caution": "Some of these results are doubtful; see the notes after them.", "structure": {"origin_choice": 2, "cell": {"a": 8.326, "c": 7.612}, "sites": [["Np", "4a", 0, 0.75, 0.125], ["Cl", "16h", 0, 0.0623, 0.1934]], "relaxed_in": "r²SCAN+U (U = 1 eV on Np)", "before_relaxation": {"source": "a measured one from the Crystallography Open Database", "space_group": "I4_1/amd", "origin_choice": 2, "cell": {"a": 8.25, "c": 7.457}, "sites": [["Np", "4a", 0, 0.75, 0.125], ["Cl", "16h", 0, 0.058, 0.204]]}}, "values": {"formation_energy_eV_per_atom": -2.048, "energy_above_hull_meV_per_atom": 7, "band_gap_eV": 1.57, "gap_is_direct": false, "least_direct_gap_eV": 1.64, "density_g_per_cm3": 4.77, "volume_Å3_per_atom": 26.38, "magnetic_order": "ferromagnetic", "kind_of_order_is_decided_in_this_method": true, "net_moment_μB_per_formula_unit": 3.0, "band_gap_with_spin_orbit_eV": 1.58, "dimensions_of_bonding": 3, "is_polar": false, "nearest_neighbours_Å": {"Np–Cl": 2.65}, "neighbours": {"Np": "8 Cl (4 at 2.65 and 4 at 2.88 Å)", "Cl": "2 Np at 2.65 and 2.88 Å (111° apart)"}, "lowest_mixture_of_other_formulas": [{"formula": "NpCl5", "space_group": "C2/c", "share_of_atoms": 0.6, "formation_energy_eV_per_atom": -1.665, "structure_is_by_analogy": true}, {"formula": "NpCl3", "space_group": "P6_3/m", "share_of_atoms": 0.4, "formation_energy_eV_per_atom": -2.461, "structure_is_from": "the Materials Project"}], "energy_above_that_mixture_meV_per_atom": -65}, "measured": ["Measured at an unlisted temperature: a = 8.250 Å and c = 7.457 Å (Journal of the Chemical Society. Dalton Transactions, Inorganic Chemistry, page 686, 1973; COD 4031207). The relaxed volume is 4.0% larger. In the measured cell, the relaxed fractional coordinates put every atom within 0.09 Å of its measured place.", "Measured: density 4.92 g/cm³.", "Measured: density 4.95 g/cm³.", "Measured: density 4.92 g/cm³ (given as specific gravity).", "Measured: formation enthalpy -992 kJ/mol (tetragonal, 298 K).", "Measured: formation enthalpy -992 kJ/mol, or -2.06 eV/atom (tetragonal, 298 K).", "Measured: volume 25.38 Å³/atom (diffraction)."], "notes_on_the_results": {"notes": ["The crystal lies 7 meV per atom above another structure of this formula, one built by analogy with a form of UBr₄, in space group C2/m. That structure has a formation energy of −2.055 eV per atom and 30.3 Å³ per atom, and is listed with 10 atoms in its primitive cell. On its own mesh of k-points, that structure's gap is 1.7 eV in r²SCAN+U (a full calculation may find another magnetic order, and a gap that differs by about 1 eV).", "The relaxed crystal is itself among the listed phases, one from the Materials Project, and the Materials Project or the COD lists a sample in its space group.", "An order of the f orbitals strains the crystal by up to 0.3% and shifts atoms by up to 0.06 Å, which is averaged out in the structure that is given. Before that averaging, Np has 8 Cl at 2.65 to 2.92 Å.", "Occupations of the f shells' natural orbitals, out of 1 for each spin, with U = 1 eV on Np: Np, majority 1.00 × 2, 0.99, 0.15, 0.13, 0.07, 0.06 and minority 0.09 × 2, 0.05 × 2, 0.04, 0.02 × 2. These 5f orbitals are found without spin–orbit coupling, which would mix them, so the real states are combinations of them.", "The electrons with a U may settle in several states, and this is the lowest that a search found in this cell. The orbitals with a U have less symmetry than the starting structure, and the atoms were free to follow.", "The band gap is indirect, from Γ to the zone-boundary point k = (0.5, 0, 0.5). Both edges of the gap belong to the majority spin. The least direct gap within one spin lies at a point near k = (0.37, 0.02, 0.25). Here k is in the reciprocal axes of the conventional cell."]}, "run_times": {"relaxation_and_ground_state": ["r²SCAN+U single point, 17 runs: from 15 s (10 atoms, 24 k-points, spin-polarised, light settings) to 72 s (20 atoms, 16 k-points, spin-polarised, light settings) on 4 vCPUs (AMD EPYC), summing to 9.1 min.", "r²SCAN+U single point, 6 runs (spin-polarised): from 14 s (20 atoms, 16 k-points, light settings) to 78 s (20 atoms, 128 k-points) on 16 vCPUs (AMD EPYC), summing to 3.1 min.", "r²SCAN+U search for the lowest filling of the orbitals, 3 runs (10 atoms, spin-polarised, light settings): from 15 s (12 k-points) to 2.0 min (16 k-points) on 4 vCPUs (AMD EPYC), summing to 3.0 min.", "r²SCAN+U relaxation (10 atoms, 32 k-points, spin-polarised, 8 steps): 3.5 min on 4 vCPUs (AMD EPYC).", "r²SCAN+U relaxation, 5 runs (spin-polarised): from 74 s (10 atoms, 180 k-points, 2 steps) to 13 min (40 atoms, 64 k-points, 2 steps) on 16 vCPUs (AMD EPYC), summing to 19 min.", "r²SCAN+U single point with band energies, 4 runs (10 atoms, 256 k-points, spin-polarised): from 44 s (bands at 17 k-points) to 55 s (bands at 76 k-points) on 16 vCPUs (AMD EPYC), summing to 3.4 min.", "r²SCAN+U single point with band energies (10 atoms, 3×3×3 k-mesh, bands at 18 k-points, spin-polarised): 41 s on 4 vCPUs (AMD EPYC).", "r²SCAN+U+SOC single point with band energies (10 atoms, 3×3×3 k-mesh, bands at 18 k-points): 59 s on 16 vCPUs (AMD EPYC).", "Together these used 8.3 vCPU-hours."]}}